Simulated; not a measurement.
{"formula": "CoGaSn", "space_group": "I4/mmm", "property": "electric field gradients and quadrupole couplings", "method": {"name": "r²SCAN", "program": "dft", "known_error": "In our tests on 74 crystals, none a known magnet or with a U, 83 quadrupole couplings lay typically 10% from the measured ones, but small ones can be far off, and in four salts with nearly degenerate d orbitals Fe's Mössbauer splittings were mostly 1.6 to 3 times too large."}, "notes": ["The gradients are for atoms at rest. Vzz is the tensor's principal value of largest size. A coupling is the size of eQVzz/h, for the isotope's tabulated quadrupole moment Q (Stone, IAEA, INDC(NDS)-0833, 2021).", "Spin–orbit coupling is left out, which can move the gradients at and beside Sn. In our tests it moved some heavy elements' by next to nothing, and Bi's in Bi₂Se₃ by over half.", "The gradients are those of the magnetic state, whose order, uneven filling of the orbitals or slight distortion can give a site a gradient or an asymmetry that the structure's symmetry forbids. Where it makes a site's atoms differ, the largest is given. An NQR line leaves out the hyperfine field of that order, which would split it.", "The remaining notes are on the crystal's structure and ground state.", "r²SCAN puts the magnetic metals Cr, Fe and Co too low in energy beside many of their compounds, so one that has been made can seem unstable, most of all where that element is among its competing phases. r²SCAN puts grey tin, the reference for Sn, about 0.1 eV per atom too far below white tin, the metal (against the real difference in Mehl et al., arXiv:2010.07168). So a metal's formation energy can be about 0.1 eV too high for each Sn atom, as our fit to measured intermetallics also finds, with a wide scatter. That changes its energy above the hull only where elemental Sn is a competing phase."], "caution": "Some of these results are doubtful; see the notes after them.", "structure": {"cell": {"a": 3.912, "c": 12.564}, "sites": [["Co", "4e", 0, 0, 0.1113], ["Ga", "4c", 0, 0.5, 0], ["Sn", "4e", 0, 0, 0.3173]], "relaxed_in": "r²SCAN", "starting_structure": "a calculated one from the Alexandria database"}, "values": {"sites": {"Co": {"Vzz_1e21_V_per_m2": -2.53, "asymmetry": 0.02, "isotope": "59Co", "quadrupole_coupling_size_MHz": 25.7, "highest_NQR_line_MHz": 5.51}, "Ga": {"Vzz_1e21_V_per_m2": 11.1, "asymmetry": 0.9, "Vzz_axis": "at right angles to c", "isotope": "69Ga", "quadrupole_coupling_size_MHz": 45.8, "highest_NQR_line_MHz": 25.8}, "Sn": {"Vzz_1e21_V_per_m2": -10.9, "asymmetry": 0.0}}}, "ground_state": {"method": "r²SCAN", "program": "dft", "energy_above_hull_meV_per_atom": 165, "magnetic_order": "antiferromagnetic"}, "notes_on_the_results": {"notes": ["By Löwdin's projections, Ga's p orbital along the axis of Vzz holds 0.63 electrons, and the two across it 0.82 each on average. These counts move charge from anions to cations, so they compare only between sites with like neighbours, and to about 0.03 electron. In our tests an imbalance of under 0.2 electron followed the gradient poorly.", "At Co and Sn, a coarser mesh of k-points may change the gradient by up to a quarter, or by 0.04 × 10²¹ V/m² where it is small.", "Where the asymmetry is near 1, Vzz's sign and axis say little.", "The remaining notes are on the crystal's structure and ground state.", "DFT often gives a metal weak moments that the real one lacks, so this one's may not be real."]}, "run_times": {"this_property": ["r²SCAN single point with electric field gradients, 2 runs (12 atoms, spin-polarised): 40 s (540 k-points) and 75 s (972 k-points) on 16 vCPUs (AMD EPYC).", "r²SCAN single point (12 atoms, 588 k-points, spin-polarised): 56 s on 16 vCPUs (AMD EPYC).", "Together these used 46 vCPU-minutes."]}}